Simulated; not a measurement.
{"formula": "NaSn2", "space_group": "C2/m", "property": "spin–orbit splittings at the band edges", "method": {"name": "r²SCAN with spin–orbit coupling", "program": "dft", "known_error": "In our tests on 11 semiconductors with no atom heavier than tellurium, r²SCAN's split-off energies were typically 5% under the measured ones (in Carrier and Wei, arXiv:cond-mat/0403409), while its gaps are usually too narrow, and its spin splittings have had only one test against measurement (Sakano et al., arXiv:1205.3005)."}, "notes": ["The bands, and so the gap, were made self-consistent with spin–orbit coupling, with no atom moved.", "The crystal has an inversion, which with time reversal keeps every level twofold, so no band's spins are split.", "Coordinates of k are in the reciprocal axes of the conventional cell."], "caution": "The crystal's structure or ground state is in some doubt; see the notes after the results.", "structure": {"cell": {"a": 13.569, "b": 6.935, "c": 15.448, "beta": 102.61}, "sites": [["Na", "4g", 0, 0.2503, 0], ["Na", "4i", 0.1233, 0, 0.4366], ["Na", "4i", 0.2283, 0, 0.9113], ["Na", "4i", 0.415, 0, 0.583], ["Sn", "4i", 0.1735, 0, 0.1149], ["Sn", "4i", 0.3841, 0, 0.1157], ["Sn", "8j", 0.0448, 0.2136, 0.7468], ["Sn", "8j", 0.1534, 0.2855, 0.6064], ["Sn", "8j", 0.1695, 0.2843, 0.2528]], "relaxed_in": "r²SCAN", "starting_structure": "a measured one from the Crystallography Open Database"}, "values": {"r²SCAN_gap_without_the_coupling_eV": 0.08, "r²SCAN_gap_with_the_coupling_eV": 0.09, "valence_top_at": "near k = (0.04, 0, −0.25)", "conduction_bottom_at": "zone-boundary point k = (1, 0, 0)", "valence_spin_splitting_meV": 0, "valence_spin_splitting_coefficient_α_eV_Å": 0, "conduction_spin_splitting_meV": 0, "conduction_spin_splitting_coefficient_α_eV_Å": 0}, "ground_state": {"method": "r²SCAN", "program": "dft", "energy_above_hull_meV_per_atom": 12, "magnetic_order": "none"}, "notes_on_the_results": {"notes": ["Without the coupling, neither edge is a threefold level that lies clear of the other bands, so no split-off energy is given.", "The remaining notes are on the crystal's structure and ground state.", "The ground state's band edges weren't searched for again with spin–orbit coupling, so its gap with that may be too wide.", "In r²SCAN, a gap as narrow as this crystal's is often half the real one, or less."]}, "run_times": {"this_property": ["r²SCAN+SOC single point with band energies (24 atoms, 24 k-points, with a search for the band edges over many further k-points): 45 s on 16 vCPUs (Intel Xeon)."]}}